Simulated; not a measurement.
{"formula": "Cs6SBr4", "space_group": "R-3c", "property": "relaxed structure and formation energy", "method": {"name": "r²SCAN+rVV10", "program": "dft", "known_error": "On compounds with a large volume per atom in our tests, it missed measured formation enthalpies by 0.06 eV per atom and volumes by 1.7% on average. Its competing phases and elements may have used any of our builds. Put on one zero, their energies agreed within 0.13 meV per atom in nine of ten, but about one magnetic run in fifty ended in another state."}, "notes": ["A learned potential took the relaxation's first steps, and DFT finished it. No distortion of lower symmetry was looked for, except any that an order of spins or orbitals brings, so the crystal may be unstable against one.", "The hull is built from a list of measured and predicted phases of these elements, in the same method. Most of those were relaxed by a learned potential and then loosely by DFT, which in a few left the potential's cell as it was.", "A label such as Br1 counts that element's sites, in the structure's order.", "The formation energy is relative to bcc Cs, orthorhombic S₈ and solid Br₂.", "Our list of phases has no other structure of this formula, so none was compared.", "The gap in r²SCAN+rVV10 is typically 20 to 30% too narrow, by our tests."], "structure": {"cell": {"a": 13.895, "c": 17.605}, "sites": [["Cs", "36f", 0.0363, 0.2031, 0.3925], ["S", "6b", 0, 0, 0], ["Br", "6a", 0, 0, 0.25], ["Br", "18e", 0.3879, 0, 0.25]], "relaxed_in": "r²SCAN+rVV10", "before_relaxation": {"source": "a calculated one from the Alexandria database", "space_group": "R-3c", "cell": {"a": 14.51, "c": 17.954}, "sites": [["Cs", "36f", 0.0335, 0.1962, 0.3933], ["S", "6b", 0, 0, 0], ["Br", "6a", 0, 0, 0.25], ["Br", "18e", 0.3795, 0, 0.25]]}}, "values": {"formation_energy_eV_per_atom": -1.78, "energy_above_hull_meV_per_atom": 66, "cohesive_energy_eV_per_atom": 3.02, "band_gap_eV": 2.36, "gap_is_direct": true, "least_direct_gap_eV": 2.36, "density_g_per_cm3": 3.89, "volume_Å3_per_atom": 44.6, "magnetic_order": "none", "dimensions_of_bonding": 3, "is_polar": false, "nearest_neighbours_Å": {"Cs–S": 3.22, "Cs–Br": 3.62}, "neighbours": {"Cs": "1 S at 3.22 Å and 5 Br at 3.62 to 3.82 Å [CsSBr₅ octahedron, angles 80 to 113°]", "S": "6 Cs at 3.22 Å", "Br1": "6 Cs at 3.62 Å", "Br2": "8 Cs at 3.74 to 3.82 Å"}, "lowest_mixture_of_other_formulas": [{"formula": "CsBr", "space_group": "Pm-3m", "share_of_atoms": 0.727, "formation_energy_eV_per_atom": -2.06, "structure_is_from": "the Materials Project"}, {"formula": "Cs2S", "space_group": "Pnma", "share_of_atoms": 0.273, "formation_energy_eV_per_atom": -1.279, "structure_is_from": "the Materials Project"}], "energy_above_that_mixture_meV_per_atom": 66}, "notes_on_the_results": {"notes": ["The relaxed crystal is itself among the listed phases, one from Alexandria.", "No moments survive from a start with parallel spins.", "The band gap is direct, at Γ."]}, "run_times": {"relaxation_and_ground_state": ["The learned potential PET-MAD, first guess at the structure, which DFT may not use (22 atoms): 17 s on 4 vCPUs (Intel Xeon).", "r²SCAN+rVV10 single point (22 atoms, 3×3×3 k-mesh, spin-polarised): 19 s on 4 vCPUs (AMD EPYC 9R45).", "r²SCAN+rVV10 relaxation (22 atoms, 3×3×3 k-mesh, 6 steps): 4 s on one H100 GPU.", "r²SCAN+rVV10 relaxation (22 atoms, 54 k-points, 2 steps): 30 s on 4 vCPUs (Intel Xeon 6975P-C).", "r²SCAN+rVV10 single point with band energies (22 atoms, 3×3×3 k-mesh, bands at 24 k-points): 3 s on one H100 GPU.", "r²SCAN+rVV10 single point with band energies (22 atoms, 3×3×3 k-mesh, bands at 3 k-points): 17 s on 4 vCPUs (Intel Xeon 6975P-C).", "Together these used 5.5 vCPU-minutes and 7 s of an H100."]}}